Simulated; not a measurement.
{"material": "amorphous Si₆₇B₃₃ oxynitride with 18% N", "nominal_atomic_percent": {"B": 12.3, "N": 11.29, "O": 51.44, "Si": 24.97}, "how_its_cells_were_made": "The learned potential PET-MAD-S 1.6 cooled 6 melts of about 102 atoms (starting temperature 4300 to 4500 K) at 120 K/ps, with its pressure corrected to DFT's, to 45% of their starting temperature, and then to 300 K in a few ps. VASP, in r²SCAN+rVV10 without spin, then relaxed each glass's atoms and volume at 0 K. Springs kept the hot anions from pairing. So fast a quench leaves more disorder than a real glass has, and the composition may really crystallise or unmix.", "caution": "Some of these results are doubtful; see the notes after them.", "cell": "Number 1 of 6. One cell's values scatter about the glass's.", "atoms_in_the_cell": {"B": 13, "N": 11, "O": 53, "Si": 25}, "structure": {"method": "A learned potential's quench, last relaxed in r²SCAN+rVV10 by our DFT code.", "cubic_cell_side_angstrom": 10.997, "positions_angstrom": {"B": [[0.74, 8.25, 1.17], [1.0, 0.96, 7.97], [9.93, 4.71, 0.42], [2.3, 9.25, 5.72], [5.68, 1.17, 1.0], [2.42, 6.94, 9.12], [8.99, 6.79, 7.53], [1.05, 4.47, 6.78], [5.24, 6.0, 0.49], [9.45, 4.81, 8.92], [10.66, 3.04, 8.14], [5.09, 10.08, 2.14], [2.45, 2.52, 0.46]], "N": [[10.75, 1.68, 8.44], [2.11, 5.31, 6.29], [0.87, 3.96, 8.12], [1.64, 1.32, 6.82], [1.89, 5.91, 10.06], [2.21, 10.33, 4.8], [5.44, 1.75, 10.69], [5.83, 10.72, 1.04], [10.33, 4.72, 10.16], [4.68, 4.34, 3.3], [3.97, 5.51, 0.83]], "O": [[10.59, 7.56, 1.57], [1.98, 8.22, 9.28], [6.64, 10.92, 9.3], [10.97, 4.19, 5.94], [3.21, 6.32, 3.98], [5.92, 6.92, 1.28], [5.99, 5.89, 10.29], [8.09, 7.83, 2.76], [8.83, 5.96, 8.63], [0.68, 9.55, 0.78], [4.87, 0.33, 4.49], [1.32, 10.86, 8.84], [5.6, 9.05, 2.84], [1.95, 7.63, 1.15], [4.71, 2.16, 6.28], [8.58, 0.18, 3.99], [0.4, 6.21, 4.41], [2.53, 1.58, 4.05], [10.68, 0.31, 2.41], [3.38, 6.63, 8.19], [4.05, 4.11, 7.97], [3.17, 2.92, 1.54], [6.91, 0.46, 6.02], [1.56, 3.32, 10.79], [9.59, 4.66, 1.63], [6.26, 8.56, 10.23], [5.97, 6.78, 4.05], [8.28, 1.79, 9.77], [3.81, 10.55, 2.41], [9.17, 10.14, 6.27], [9.1, 4.92, 4.19], [9.42, 2.5, 3.11], [1.96, 7.97, 5.39], [3.74, 1.64, 8.65], [9.44, 3.72, 8.13], [8.65, 8.08, 7.78], [6.22, 2.51, 8.29], [9.08, 9.65, 1.08], [7.27, 4.01, 2.52], [0.11, 8.92, 7.61], [7.21, 9.04, 4.86], [2.68, 1.26, 0.02], [9.3, 10.4, 8.89], [10.96, 1.15, 4.8], [5.7, 1.94, 2.13], [6.45, 2.55, 4.49], [8.37, 7.23, 0.22], [1.9, 5.09, 1.94], [9.5, 6.38, 6.33], [10.31, 0.71, 10.91], [2.64, 9.44, 7.03], [4.74, 5.62, 5.96], [4.21, 10.35, 9.98]], "Si": [[10.22, 5.44, 5.22], [9.03, 8.07, 1.46], [1.53, 0.93, 5.26], [1.1, 4.45, 9.72], [2.36, 6.13, 0.73], [5.97, 3.2, 3.09], [1.56, 9.4, 8.22], [7.94, 10.43, 5.28], [6.71, 8.16, 3.59], [3.44, 4.43, 2.07], [9.91, 1.03, 3.62], [1.91, 6.45, 4.98], [8.82, 3.95, 2.95], [5.74, 1.36, 5.35], [3.95, 0.96, 10.08], [10.43, 10.57, 1.02], [9.57, 9.41, 7.65], [5.77, 10.08, 10.4], [6.79, 7.22, 10.9], [3.37, 0.16, 3.86], [6.7, 1.55, 9.5], [4.72, 5.78, 4.33], [9.63, 0.89, 9.46], [4.67, 2.63, 7.8], [3.62, 5.41, 7.13]]}}, "density": {"method": "The volume that VASP's r²SCAN+rVV10 gave after the learned potential's quench.", "known_error": "It was 4% from the measured density (root mean square) in 45 oxide glasses and dense films.", "g_per_cm3": 2.3}, "thermal_conductivity": {"method": "Calculated by the harmonic theory of Allen and Feldman, in r²SCAN+rVV10 without spin, by our plane-wave PAW DFT code. That relaxed the cell's atoms again at its volume, to 0.003 eV/Å, and found its force constants by perturbation theory, at 500 eV and Γ. They were interpolated to 4×4×4 wavevectors, with the long-ranged forces of the Born charges. A mode's diffusivity sums its couplings to the others by the heat flux, and we gave that sum's delta function a Gaussian's standard deviation of 1.7 meV, which is four spacings of the lower half of the modes. The modes have Bose–Einstein statistics, and the structure is frozen at every temperature. Anharmonicity, the long free paths of sound waves, any electrons' heat and a film's interfaces are left out.", "known_error": "It usually reads low, and it failed its check on films. For about 55 bulk oxide glasses at room temperature, it gave a median 0.8 of the measured value, and 0.65 to 1.1 for eight in ten. About a quarter of those were measured as diffusivities, which we multiplied by our own heat capacities. For 19 oxide and nitride films the median was 0.8 too, but that range was 0.5 to 1.6, and it predicted the changes between one laboratory's films no better than assuming none. In–Zn and In–Ga–Zn oxides read 0.45 to 0.75, and no oxide of Hf or Zr could be checked. Other temperatures are nearly unchecked, and the cold values can be much lower still, as Si₃N₄'s was at 100 K.", "at_300_k_w_per_m_k": 0.848, "along_x_y_and_z_at_300_k_w_per_m_k": [0.812, 0.859, 0.874], "by_temperature_w_per_m_k": {"100 K": 0.395, "150 K": 0.565, "200 K": 0.688, "250 K": 0.779, "300 K": 0.848, "400 K": 0.946, "500 K": 1.01, "600 K": 1.05}}, "dielectric_response": {"method": "Perturbation theory in r²SCAN+rVV10 by our DFT code, on a shifted 2×2×2 mesh, with the ions' part from the harmonic modes at Γ. One soft mode can dominate that part in a cell.", "known_error": "These weren't themselves checked against measurements. In 356 oxide cells both constants were a median 2% above those of a method in VASP, whose static constant erred by about 25% against measured oxides. That one was 1.6 to 1.8 times too high for five of nine films with much La or Zr, and only 0.4 to 0.6 of the four highest measured constants, those of Nb₂O₅, SrTa₂O₆, LaLuO₃ and a bismuth borate.", "electronic_dielectric_constant": 2.44, "static_dielectric_constant": 4.21, "mean_born_charges_e": {"B": 2.1, "N": -1.92, "O": -1.63, "Si": 3.21}}, "notes_on_the_results": {"caution": ["In this cell, as last relaxed in r²SCAN+rVV10 by our DFT code, boron has only two neighbours within 2 Å at 1 of 13 sites. The learned potential's fast quench often leaves such atoms, which a real glass needn't have. In r²SCAN+rVV10, cells with them typically have a harmonic mode at 1,800 to 2,100 cm⁻¹, which cells without them lack."]}, "run_times": ["r²SCAN+rVV10 relaxation, perturbation theory with a field and Allen–Feldman sums in our DFT code (102 atoms): 412 s on 16 vCPUs (AMD EPYC)."]}